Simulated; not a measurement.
{"title": "First ligand exchange, on hydroxylated monoclinic HfO₂(-111), with 2.3 terminal OH and 2.3 bridging OH per nm²: HfCp₂Cl₂ binds at O–H and loses Cl as HCl", "sort": "first ligand exchange", "process": "Steps of this sort occur in a precursor's half-cycle of atomic layer deposition. These molecules and this surface are one of many combinations that were calculated for comparison, and need not be a working process.", "equation": "O–H* + HfCp₂Cl₂ → O–Hf(C₅H₅)₂Cl* + HCl", "notation": "A star marks what is bound to the surface. Cp is cyclopentadienyl.", "surface": "hydroxylated monoclinic HfO₂(-111), with 2.3 terminal OH and 2.3 bridging OH per nm²", "molecules": ["HfCp₂Cl₂, dichlorobis(cyclopentadienyl)hafnium", "HCl, hydrogen chloride"], "series": [{"series": "on several surfaces: HfCp₂Cl₂ binds at X–H and loses Cl as HCl", "what_changes": "the surface", "here": "hydroxylated monoclinic HfO₂(-111), with 2.3 terminal OH and 2.3 bridging OH per nm²"}, {"series": "on hydroxylated monoclinic HfO₂(-111), with 2.3 terminal OH and 2.3 bridging OH per nm²: Hf(C₅H₅)₂L₂ binds at O–H and loses L as HL", "what_changes": "the ligand L", "here": "Cl"}, {"series": "on hydroxylated monoclinic HfO₂(-111), with 2.3 terminal OH and 2.3 bridging OH per nm²: a precursor of Hf binds at O–H and loses Cl as HCl", "what_changes": "the rest of the precursor", "here": "HfCp₂Cl₂"}], "method": {"slab": "The slab was cut from the bulk crystal, with 3 trilayers, of which the lowest is held. Water was split on it, at places that were sought with the learned potential PET-MAD and ranked in r²SCAN+rVV10. Its back has the same ending, which is held too. The cell has r²SCAN+rVV10's own lattice constants. A terminal OH can lean over to bridge two Hf at almost no change of energy, so an adsorbate can move it. On the like face of ZrO₂ every OH is bridging. For this record DFT relaxed all but the 45 held atoms of the slab's 126 (Hf₃₆H₁₂O₇₈), in a periodic cell of 11.87 by 12.09 Å at 114° (1.31 nm²) that is 30 Å high.", "dft": "Plane-wave PAW DFT in our DFT code, with a cutoff of 540 eV (around which the plane waves fade out), the Γ point alone, Gaussian smearing of 0.01 eV and a dipole correction. Each gas is one molecule in a box, at the same cutoff. Structures were converged on r²SCAN+rVV10's own forces, to 0.03 eV/Å unless a doubt says otherwise, by our optimiser, in which a learned potential only chooses the next point. Each energy is then a single point with a search for lower electronic states, magnetic ones included. The values in HSE06-D3(BJ), rev-vdW-DF2, RPBE and ωB97M-V are such single points on r²SCAN+rVV10's structures, and not those methods' own minima or saddles. RPBE has no dispersion term, so can put a state that dispersion binds, as it does a large adsorbed molecule, far too high.", "search": "Paths were searched with the potential PET-MAD (PET-MAD-S 1.6, learned from r²SCAN without spin), with D3(BJ) added. From 26 choices of reacting atoms it relaxed 281 poses with the bonds half made, tried to climb from 48 of them to saddles, and drove the bonds from 20 other starts, and found 9 paths, repeats included. The choices were of these sorts: at an OH bonded to one Hf, with that group's own hydrogen; at an OH bonded to two Hf, with that group's own hydrogen; at an OH bonded to two Hf, with the proton of a neighbour, an OH bonded to one Hf; at an OH bonded to one Hf, with the proton of a neighbour, an OH bonded to two Hf; at an O atom bonded to three Hf, with the proton of a neighbour, an OH bonded to two Hf; at an O atom bonded to three Hf, with the proton of a neighbour, an OH bonded to one Hf; at an OH bonded to one Hf, with that group's own hydrogen, from a start that also touches an O atom bonded to three Hf; at an OH bonded to two Hf, with that group's own hydrogen, from a start that also touches an OH bonded to one Hf; and 2 more. A second learned potential made 192 further searches for saddles and relaxed 200 poses of the adsorbed gas. The path that is given began as the second potential's proposal. 6 of the lowest paths were then tried in DFT. The record gives one that runs downhill from the gas if there is one, and otherwise the lowest, preferring those without side reactions. A lower path, or another reaction altogether, may exist. Any barrier between the gas and the path's start wasn't searched for in DFT.", "zero_point_terms": "They are harmonic, from the vibrations of 5 atoms at and around the reacting bonds, with all the others held. Each is for r²SCAN+rVV10's own states, and needn't suit a method whose value is between others. None is given for a value whose free molecule isn't wholly among those atoms.", "warnings": "The optimiser's points go through the program's interface for dynamics, which can warn of a trajectory's energy whenever the search jumps to an unrelated structure. A real change of electronic state at a given structure shows against its single point, and is then listed as a doubt."}, "known_errors": ["This sort of step missed our check against measurements. Against 4 measured apparent activation energies, of silanes with silica's OH and of water with Al–CH₃, with zero-point terms added, r²SCAN+rVV10 was off by 0.27 eV on average (31% of their mean size), and too low in 2. On the same structures the error was 0.26 eV (30%) in HSE06-D3(BJ), 0.28 eV (33%) in rev-vdW-DF2, 0.48 eV (56%) in RPBE. Of 5 differences over 0.3 eV between those cases, r²SCAN+rVV10 had the right sign in 3, and was off by 0.45 eV (55%) on average. One reference was measured in supercritical CO₂, and one is our slope through two measured rates. No barrier of a metal precursor, or on a nitride, was checked. As a rough test of energies, one molecule's ligand exchanges in r²SCAN+rVV10 released this share of a whole cycle's measured heat, which includes the film's condensation: 72% for Al₂O₃.", "In 97 random steps of this kind, searched with one potential, a second search with twice the tries found a path more than 0.1 eV lower, or one with no barrier, in 16, where barriers averaged 0.9 eV. Three slower ones hadn't ended, and neither search can find a mechanism that wasn't among its routes.", "On our structures, mostly of non-metals, VASP's single points repeated 133 of r²SCAN+rVV10's barriers to 0.008 eV on average (1% of their mean size), and 159 reaction energies to 0.012 eV (1%). A finer k-mesh moved such values by under 0.01 eV on average (under 1%), and by 0.17 eV at most.", "Energies are electronic ones, extrapolated to no smearing, with no zero-point, thermal or entropy terms and no spin–orbit coupling. They hold for this slab and coverage, and the slab's size wasn't varied for this case."], "doubts": ["Some of these results are doubtful; see the notes after them."], "reacting_bonds": {"site_and_mechanism": "at an OH bonded to one Hf, with that group's own hydrogen", "bonds_to_form": ["H124–Cl149", "Hf127–O121"], "bonds_to_break": ["O121–H124"], "bonds_free_to_break_or_stay": ["Hf127–Cl149"]}, "outcome": "No saddle was found. The atoms were dragged into the product's bonding, and fell out of it when they were let go. So as far as it was followed, the step needs only the rise to the products apart. The rest of the way to the gas wasn't calculated.", "values": [{"quantity": "rise with no saddle", "definition": "The energy of the products apart less that of the path's start. r²SCAN+rVV10 found no saddle on the way. The other methods didn't test for one.", "eV": {"r²SCAN+rVV10": 1.7, "HSE06-D3(BJ)": 1.77, "rev-vdW-DF2": 1.49, "RPBE": 0.78, "ωB97M-V": 1.76}, "agreement": "The slab's 4 methods with dispersion span 0.28 eV, or 16% of r²SCAN+rVV10's value.", "zero_point_term_to_add_eV": {"r²SCAN+rVV10": -0.14}}, {"quantity": "reaction energy", "definition": "The energy of the products apart less that of the reactants apart. It's negative where the step releases energy. The surface after was relaxed from this path's end, and may not be in its lowest form.", "eV": {"r²SCAN+rVV10": -0.59, "HSE06-D3(BJ)": -0.86, "rev-vdW-DF2": -0.44, "RPBE": 0.56, "ωB97M-V": -0.64}, "agreement": "The slab's 4 methods with dispersion agree on the sign, and span 0.42 eV, or 71% of r²SCAN+rVV10's value. RPBE, without dispersion, has the opposite sign to r²SCAN+rVV10."}, {"quantity": "reaction energy to the lowest product found", "definition": "The same equation's energy, to the lowest product of a separate search over sites and conformers, which a learned potential proposed and DFT relaxed. No path to that product was calculated. This case's series take this value. Its route or site, before it relaxed: at an OH bonded to one Hf, with the proton of a neighbour, an OH bonded to two Hf. In it O115 is bonded to H124, Hf108 and Hf92; O121 is bonded to Hf127 and Hf97; H124 is bonded to O115.", "eV": {"r²SCAN+rVV10": -0.72, "HSE06-D3(BJ)": -1.01, "rev-vdW-DF2": -0.56, "RPBE": 0.55, "ωB97M-V": -0.8}, "agreement": "The slab's 4 methods with dispersion agree on the sign, and span 0.45 eV, or 62% of r²SCAN+rVV10's value. RPBE, without dispersion, has the opposite sign to r²SCAN+rVV10."}], "notes": ["The search met a form of the surface 0.03 eV below the one that it began from, and energies count from the lower. A state that doesn't share that form may be too high by about as much."], "states": {"about": "All of these are r²SCAN+rVV10's, unless a key names another method. An atom's number is its place in the cell, and a bonded neighbour is any atom within about 1.3 times the sum of the covalent radii, which at a saddle can be a mere contact. Energies count from the surface before the step, with any arriving gas far away. Stiff vibrations are the harmonic ones above 1300 cm⁻¹, of the atoms around the reacting bonds alone. A slab's gap and edges are those of the whole thin slab at its k-points, surface states and underside included, so they aren't the material's own. Where a molecule has no bound empty level, its LUMO is a state of its box. The dipole is the whole cell's, and is positive where its positive end is on top.", "in_order": [{"state": "the surface before the step", "is": "a minimum", "lengths_Å": {"O121–H124": 0.96}, "stiff_vibrations_per_cm": [3785], "bonded_neighbours_Å": {"O121": "H124 0.96, Hf97 2.19, Hf107 2.29", "H124": "O121 0.96"}, "bader_charges_e": {"O121": -1.27, "H124": 0.56}, "gap_eV": {"r²SCAN+rVV10": 4.83, "HSE06-D3(BJ)": 5.91}, "band_edges_from_the_vacuum_eV": {"r²SCAN+rVV10": {"highest_filled": -6.81, "lowest_empty": -1.98}, "HSE06-D3(BJ)": {"highest_filled": -7.52, "lowest_empty": -1.6}}, "dipole_e_Å": 0.14}, {"state": "the arriving gas", "is": "a molecule of HfC₁₀H₁₀Cl₂", "lengths_Å": {"Hf127–Cl149": 2.4}, "bonded_neighbours_Å": {"Hf127": "Cl149 2.40, Cl148 2.40, 10 C at 2.48 to 2.53", "Cl149": "Hf127 2.40"}, "bader_charges_e": {"Hf127": 2.25, "Cl149": -0.67}, "homo_lumo_gap_eV": {"r²SCAN+rVV10": 3.87, "HSE06-D3(BJ)": 4.66}}, {"state": "the path's start", "is": "a minimum", "energy_eV": -2.29, "lengths_Å": {"H124–Cl149": 3.32, "Hf127–O121": 2.01, "O121–H124": 1.0, "Hf127–Cl149": 4.82}, "stiff_vibrations_per_cm": [2992], "bonded_neighbours_Å": {"O121": "H124 1.00, Hf127 2.01, Hf97 2.20", "H124": "O121 1.00", "Hf127": "O121 2.01, Cl148 2.46, 10 C at 2.47 to 2.53", "Cl149": "Hf108 2.54"}, "bader_charges_e": {"O121": -1.32, "H124": 0.65, "Hf127": 2.33, "Cl149": -0.74, "sum over the atoms from the gas": 0.01}, "gap_eV": {"r²SCAN+rVV10": 3.63, "HSE06-D3(BJ)": 4.5}, "dipole_e_Å": 0.63, "other_bonds_since_the_reactants": "Hf107–Cl148 and Hf108–Cl149 formed, and Hf107–O121 parted"}, {"state": "the path's end", "is": "no minimum, but the point to which the atoms were dragged", "energy_eV": -1.42, "lengths_Å": {"H124–Cl149": 1.61, "Hf127–O121": 2.0, "O121–H124": 1.26, "Hf127–Cl149": 3.89}, "other_bonds_since_the_reactants": "Hf107–Cl148 and Hf108–Cl149 formed, and Hf107–O121 parted"}, {"state": "the surface after the step", "is": "a minimum", "lengths_Å": {"Hf127–O121": 1.9}, "bonded_neighbours_Å": {"O121": "Hf127 1.90, Hf97 1.98", "Hf127": "O121 1.90, 10 C at 2.48 to 2.55, Cl148 2.51"}, "bader_charges_e": {"O121": -1.25, "Hf127": 2.33}, "gap_eV": {"r²SCAN+rVV10": 3.88, "HSE06-D3(BJ)": 4.72}, "band_edges_from_the_vacuum_eV": {"r²SCAN+rVV10": {"highest_filled": -5.47, "lowest_empty": -1.59}, "HSE06-D3(BJ)": {"highest_filled": -5.91, "lowest_empty": -1.2}}, "dipole_e_Å": 0.51, "other_bonds_since_the_reactants": "Hf107–Cl148 formed, and Hf107–O121 parted"}, {"state": "the leaving gas", "is": "a molecule of HCl", "lengths_Å": {"H124–Cl149": 1.28}, "stiff_vibrations_per_cm": [2971], "bonded_neighbours_Å": {"H124": "Cl149 1.28", "Cl149": "H124 1.28"}, "bader_charges_e": {"H124": 0.29, "Cl149": -0.29}, "homo_lumo_gap_eV": {"r²SCAN+rVV10": 7.77, "HSE06-D3(BJ)": 8.29}}]}, "structures": {"about": "Positions in Å of the reacting groups and the atoms that hold them, with the vacuum along +z. The slab is periodic in its plane, so two bonded atoms may be printed a cell apart. The minima and saddles are r²SCAN+rVV10's.", "the path's start": "Hf97 8.27 9.28 14.71; Hf107 11.25 10.83 15.13; Hf108 4.94 7.18 15.19; O121 8.00 8.65 16.79; H124 7.52 7.77 16.67; Hf127 8.61 9.29 18.60; C128 8.60 7.04 19.60; C129 9.49 6.93 18.51; C130 10.60 7.76 18.76; C131 10.42 8.36 20.03; C132 9.20 7.90 20.56; H133 7.65 6.53 19.71; H134 9.32 6.35 17.61; H135 11.43 7.94 18.09; H136 11.10 9.06 20.50; H137 8.78 8.16 21.52; C138 6.54 9.58 19.90; C139 7.48 10.47 20.49; C140 7.77 11.48 19.55; C141 7.00 11.23 18.38; C142 6.23 10.07 18.61; H143 6.10 8.70 20.36; H144 7.90 10.39 21.48; H145 8.47 12.29 19.67; H146 7.03 11.82 17.47; H147 5.55 9.58 17.92; Cl148 10.34 10.86 17.82; Cl149 4.44 7.07 17.67", "the surface after the step": "Hf97 8.28 9.30 14.83; Hf107 11.26 10.83 15.17; Hf108 5.00 7.16 15.01; O121 8.12 9.28 16.80; Hf127 8.74 9.61 18.56; C128 8.52 7.38 19.61; C129 9.27 7.16 18.42; C130 10.51 7.81 18.57; C131 10.55 8.39 19.86; C132 9.34 8.11 20.51; H133 7.53 7.01 19.81; H134 8.90 6.65 17.54; H135 11.29 7.91 17.82; H136 11.37 8.98 20.26; H137 9.07 8.42 21.51; C138 6.99 10.13 20.28; C139 7.99 11.11 20.46; C140 7.99 11.93 19.31; C141 7.00 11.46 18.42; C142 6.38 10.34 19.02; H143 6.72 9.35 20.98; H144 8.64 11.21 21.31; H145 8.65 12.76 19.12; H146 6.80 11.88 17.44; H147 5.60 9.74 18.58; Cl148 10.71 11.00 17.87"}, "notes_on_the_results": {"doubts": ["As the surface before the step was relaxed, Hf107–O121 formed, so it may differ from its description.", "The path's start is a minimum at -2.29 eV in r²SCAN+rVV10, in which Hf127–Cl149 parted already. No saddle was located for that, and the path covers only the way on from there.", "Another proposed path, which might be lower, came to nothing in DFT. The path has a hump, at which no saddle was found."]}, "run_times": ["search for the step's paths with the learned potential PET-MAD and D3(BJ) (149 atoms): 9,372 s on 16 vCPUs (AMD EPYC).", "first guesses at the step's saddles with the learned potential PET-MAD and D3(BJ) (149 atoms): 789 s on 16 vCPUs (AMD EPYC).", "searches for saddles and their ends with a learned potential, and not DFT, 3 runs (149 atoms): 32 to 559 s each on one shared H100.", "turning groups about their bonds, with no energies: 2 s on 4 vCPUs (AMD EPYC).", "relaxations with a learned potential, and not DFT, 2 runs (147 to 149 atoms): 28 to 59 s each on one shared H100.", "checks of the proposed structures with the learned potential PET-MAD and D3(BJ), 2 runs (149 atoms): 39 to 833 s each on 8 vCPUs (AMD EPYC, Intel Xeon).", "r²SCAN+rVV10 relaxation in our DFT code, with the learned potential PET-MAD choosing the steps, 11 runs (126 to 149 atoms): 46 to 299 s each on 16 vCPUs (AMD EPYC, Intel Xeon).", "r²SCAN+rVV10 single point in our DFT code, with a search for lower electronic states, 13 runs (126 to 149 atoms): 105 to 449 s each on 16 vCPUs (AMD EPYC, AMD EPYC 9755, Intel Xeon).", "r²SCAN+rVV10 relaxation of a molecule in our DFT code, with the learned potential PET-MAD choosing the steps (23 atoms): 31 s on 16 vCPUs (AMD EPYC).", "r²SCAN+rVV10 single point of a molecule in our DFT code, with a search for lower electronic states (23 atoms): 48 s on 16 vCPUs (AMD EPYC).", "r²SCAN+rVV10 search for saddles and their ends in our DFT code, with the learned potential PET-MAD choosing the steps (149 atoms): 10,530 s on 16 vCPUs (AMD EPYC).", "search for the lowest product with the learned potential PET-MAD and D3(BJ) (149 atoms): 1,072 s on 16 vCPUs (AMD EPYC).", "r²SCAN+rVV10 relaxation of a molecule in our DFT code, with the learned potential PET-MAD choosing the steps (2 atoms): 34 s on 8 vCPUs (AMD EPYC 9755).", "r²SCAN+rVV10 single point of a molecule in our DFT code, with a search for lower electronic states (2 atoms): 28 s on 8 vCPUs (AMD EPYC 9755).", "rev-vdW-DF2 single point in our DFT code, with a search for lower electronic states, 2 runs (126 to 147 atoms): 70 to 91 s each on 16 vCPUs (AMD EPYC).", "RPBE single point in our DFT code, with a search for lower electronic states, 2 runs (126 to 147 atoms): 65 to 84 s each on 16 vCPUs (AMD EPYC, Intel Xeon 6975P-C).", "HSE06-D3(BJ) single point in our DFT code, with a search for lower electronic states, 2 runs (126 to 147 atoms): 788 to 1,115 s each on 16 vCPUs (AMD EPYC, Intel Xeon).", "ωB97M-V single point in our DFT code, with a search for lower electronic states, 2 runs (126 to 147 atoms): 2,504 to 5,244 s each on 16 vCPUs (AMD EPYC, Intel Xeon).", "rev-vdW-DF2 single point of a molecule in our DFT code, with a search for lower electronic states (23 atoms): 45 s on 16 vCPUs (AMD EPYC 9755).", "RPBE single point of a molecule in our DFT code, with a search for lower electronic states (23 atoms): 15 s on 16 vCPUs (AMD EPYC).", "HSE06-D3(BJ) single point of a molecule in our DFT code, with a search for lower electronic states (23 atoms): 69 s on 16 vCPUs (Intel Xeon).", "ωB97M-V single point of a molecule in our DFT code, with a search for lower electronic states (23 atoms): 184 s on 16 vCPUs (Intel Xeon).", "rev-vdW-DF2 single point of a molecule in our DFT code, with a search for lower electronic states (2 atoms): 49 s on 8 vCPUs (Intel Xeon).", "RPBE single point of a molecule in our DFT code, with a search for lower electronic states (2 atoms): 10 s on 8 vCPUs (AMD EPYC 9755).", "HSE06-D3(BJ) single point of a molecule in our DFT code, with a search for lower electronic states (2 atoms): 43 s on 8 vCPUs (Intel Xeon).", "ωB97M-V single point of a molecule in our DFT code, with a search for lower electronic states (2 atoms): 163 s on 8 vCPUs (Intel Xeon).", "rev-vdW-DF2 single points on 2 structures in our DFT code, with a search for lower electronic states (149 atoms): 501 s on 16 vCPUs (Intel Xeon).", "RPBE single points on 2 structures in our DFT code, with a search for lower electronic states (149 atoms): 122 s on 16 vCPUs (AMD EPYC).", "HSE06-D3(BJ) single points on 2 structures in our DFT code, with a search for lower electronic states (149 atoms): 2,951 s on 16 vCPUs (Intel Xeon).", "ωB97M-V single points on 2 structures in our DFT code, with a search for lower electronic states (149 atoms): 5,087 s on 16 vCPUs (AMD EPYC).", "r²SCAN+rVV10 force constants by finite differences in our DFT code, 4 runs (23 to 149 atoms): 84 to 626 s each on 16 vCPUs (AMD EPYC, AMD EPYC 9755, Intel Xeon).", "r²SCAN+rVV10 force constants by finite differences in our DFT code (2 atoms): 76 s on 8 vCPUs (Intel Xeon)."]}